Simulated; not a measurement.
{"subject": "Diffusion of one Sn adatom on Ni(111)", "series": ["Adatoms on Ni(111), in which the adatom changes", "Sn adatoms on metals' close-packed faces, in which the substrate's metal changes"], "substrate": "The cell has Ni₆₄ and one adatom, in 10.05 × 10.05 Å at 60°, and is 22.0 Å high. It was cut from the fcc crystal (a = 3.554 Å in RPBE), with close-packed rows along x, and its lowest 32 atoms are held. In RPBE the slab's moments of over 0.3 μB are all parallel. The clean slab was relaxed in each semilocal method, also from one random shake, which found nothing lower by over 0.02 eV. No other reconstruction was tried, whatever the real face does.", "method": {"RPBE": "Plane-wave PAW in the DFT code, with a cutoff of 420 eV (the middle of a smooth one), 3 × 3 k-points centred on Γ, Gaussian smearing of 0.15 eV extrapolated to zero, and a dipole correction. Spin is collinear, with a free moment. Each site and saddle is converged to 0.03 eV/Å on DFT's own forces, and each saddle's DFT curvature along its path is negative or nearly zero, unless a doubt says otherwise. Forces had an SCF tolerance of 1e-6 eV an atom, which is looser than the default. Each energy had the default, and the program's search for lower electronic states. In a magnetic slab that search keeps the order of the slab's moments.", "r²SCAN+rVV10": "Converged in the same way at its own lattice constant (-2.5%), with a cutoff of 510 eV. Its points began at RPBE's, and it had no search of its own for other sites or paths.", "search": "The learned potential PET-OMat-S v1.0.0, corrected to this case's 11 RPBE points, proposed the structures. From 6 unlike places it found 2 sites and traced 1 path between sites, and 4 exchanges with one surface atom, of which DFT followed the lowest if it came within about 0.6 eV of the hops. Every energy here is DFT's, but which sites a saddle joins, and the stability of each point in other directions, rest on that corrected potential. An exchange that DFT didn't follow can still end far below the adatom's lowest site.", "left_out": "The energies have no zero-point or thermal part, and no spin–orbit coupling. The cell is neutral, and the surface has no defects but those named."}, "known_errors": ["Against 87 measured barriers on flat faces, mostly of metals, r²SCAN+rVV10's median error is 26% (0.08 eV), more often too high than too low, which misses our mark of 20%. Between cases that share an adatom or a substrate and differ by over 0.1 eV, it has the right order in 169 of 186 pairs, with a mean error of 47% of the mean difference. The measurements have errors too, and those of different laboratories sometimes differ severalfold. On the 67 that all three have, the median errors are 25% in r²SCAN+rVV10, 26% in PBEsol and 19% in RPBE.", "Against 26 measured adsorption energies of metal atoms, nearly all on metals, r²SCAN+rVV10's median error is 26% (0.53 eV; always guessing the measured median gives 15%), and it binds too strongly in 21. That misses our mark of 10%.", "A harder search from other starts, begun on another potential, was made for 24 random cases of this sort. It changed none of 31 barriers by over 0.03 eV, and 2 more had a value in only one of the searches. Rearranged structures are only met by chance, and it met one over 0.1 eV below the usual search's lowest in 1 of those cases. In one its lowest site was 1.6 eV (20%) higher.", "In 15 random cases on flat metals, two more layers with a finer k-mesh and more vacuum changed barriers by a mean of 0.01 eV (2% of their mean size) and at most 0.03 eV, and adsorption energies by a mean of 0.04 eV (1% or less of their mean size) and at most 0.14 eV. In 1 case the larger cell gave no barrier. In one more the two cells' lowest sites were unlike structures, 2.8 eV apart.", "In 11 random cases on flat metals, a wider cell changed barriers by a mean of 0.01 eV (3% of their mean size) and at most 0.07 eV, and adsorption energies by a mean of 0.04 eV (1% of their mean size) and at most 0.11 eV. In one more the two cells' lowest sites were unlike structures, 1.1 eV apart."], "meanings": "An adsorption energy is from the clean slab and the free atom, and is negative where the atom binds. A barrier for hopping is the highest saddle on the lowest route that was found from the adatom's lowest site to a copy of it, less that site's energy. A structure counts as rearranged, and not as a site, if an atom of the slab has left its place, or if the adatom lies over 2 Å below where it would touch the slab from above (by covalent radii).", "energies_eV": {"barrier for hopping, in the easiest direction": {"RPBE": 0.053, "r²SCAN+rVV10": 0.071}, "adsorption energy": {"RPBE": -3.676, "r²SCAN+rVV10": -4.461}}, "rates_per_second": {"about": "At 25, 100, 250 and 400 °C, for crossing one copy of that saddle from the site that its barrier counts from, by transition-state theory with no tunnelling or recrossing. Every method takes RPBE's prefactors, which treat the adatom alone, on a held slab, as a quantum harmonic oscillator. The prefactors haven't been checked against measurements, and an error of 0.1 eV in a barrier changes a rate 49-fold at 25 °C and 5.6-fold at 400 °C.", "hopping, in the easiest direction": {"prefactor": "1.1e12, 1.1e12, 1.1e12, 1.1e12 (from vibrations of 1.5, 1.5 and 4.3 THz at the site, and 2.1 and 4.3 THz across the saddle)", "RPBE": "1.4e11, 2.2e11, 3.5e11, 4.5e11", "r²SCAN+rVV10": "7.1e10, 1.2e11, 2.3e11, 3.3e11"}}, "routes_in_RPBE": {"barrier for hopping, in the easiest direction": "Routes of this height span the whole plane. On the corrected potential one of them has 2 moves, of 1.5 and 1.5 Å, and advances by (2.5, 0.0) Å."}, "sites_and_saddles_in_RPBE": {"lowest site": {"place": "an fcc hollow (above no atom of the second layer)", "nearest_neighbours_A": "3 Ni at 2.57", "height_over_the_clean_slab's_outermost_atom_A": 2.12, "most_displaced_atom_of_the_slab": "Ni, by 0.03 Å", "adatom's_Bader_charge_e": 0.45, "adatom's_Hirshfeld_moment_muB_along_the_top_layer's": -0.12, "change_in_the_work_function_eV": -0.33, "atoms_around_the_adatom_A": "Sn 0.00 0.00 0.00; Ni -1.28 -0.74 -2.11; Ni 0.00 1.47 -2.11; Ni 1.28 -0.74 -2.11; Ni -2.51 1.45 -2.10; Ni 0.00 -2.91 -2.10; Ni 2.52 1.45 -2.10"}, "saddle of the hop": {"energy_over_the_lowest_site_eV": 0.053, "place": "a bridge", "nearest_neighbours_A": "2 Ni at 2.51, 1 Ni at 2.96, 1 Ni at 2.98", "height_over_the_clean_slab's_outermost_atom_A": 2.11, "most_displaced_atom_of_the_slab": "Ni, by 0.07 Å", "adatom's_Bader_charge_e": 0.44, "adatom's_Hirshfeld_moment_muB_along_the_top_layer's": -0.12, "change_in_the_work_function_eV": -0.33, "adatom's_rough_share_of_the_motion_along_the_path": 0.98, "atoms_around_the_adatom_A": "Sn 0.00 0.00 0.00; Ni 0.67 1.13 -2.14; Ni -0.64 -1.15 -2.14; Ni -1.85 1.07 -2.04; Ni 1.88 -1.08 -2.05; Ni -0.61 3.27 -2.11; Ni -3.14 -1.10 -2.11; Ni 3.17 1.08 -2.10; Ni 0.64 -3.29 -2.10"}, "other site 1": {"energy_over_the_lowest_site_eV": 0.006, "place": "an hcp hollow (above an atom of the second layer)", "nearest_neighbours_A": "3 Ni at 2.57", "height_over_the_clean_slab's_outermost_atom_A": 2.11, "most_displaced_atom_of_the_slab": "Ni, by 0.04 Å", "adatom's_Bader_charge_e": 0.45, "adatom's_Hirshfeld_moment_muB_along_the_top_layer's": -0.13, "change_in_the_work_function_eV": -0.33, "atoms_around_the_adatom_A": "Sn 0.00 0.00 0.00; Ni 1.29 0.74 -2.10; Ni 0.00 -1.49 -2.10; Ni -1.29 0.74 -2.10; Ni 2.51 -1.45 -2.09; Ni 0.00 2.90 -2.09; Ni -2.52 -1.45 -2.09; Ni 0.00 0.00 -4.13"}}, "clean_surface": {"work_function_eV": {"RPBE": 4.86, "r²SCAN+rVV10": 4.98}, "top_layer's_d_band_centre_from_the_Fermi_level_eV": {"RPBE": {"Ni": -1.41}}, "largest_Hirshfeld_moment_of_an_atom_muB": {"RPBE": 0.71, "r²SCAN+rVV10": 0.84}}, "free_atom": {"moment_muB": {"RPBE": 2.0, "r²SCAN+rVV10": 2.0}}, "run_times": ["r²SCAN+rVV10 relaxation of a bulk metal in the DFT code (1 atoms): 9 s on 8 vCPUs (AMD EPYC).", "r²SCAN+rVV10 relaxation of a clean slab (64 atoms): 390 s on 16 vCPUs (AMD EPYC).", "RPBE relaxation of a bulk metal in the DFT code (1 atoms): 8 s on 8 vCPUs (AMD EPYC).", "RPBE relaxation of a clean slab, 2 runs (64 atoms): 31 to 157 s each on 16 vCPUs (AMD EPYC).", "search for sites and paths on the learned potential PET-OMat-S v1.0.0 (65 atoms): 135 s on 8 vCPUs (AMD EPYC).", "RPBE single points that steer the search in the DFT code, 3 runs (65 atoms): 72 to 458 s each on 16 vCPUs (AMD EPYC, Intel Xeon).", "search for sites and paths on the learned potential PET-OMat-S v1.0.0, corrected to the DFT points so far, 2 runs (65 atoms): 130 to 201 s each on 8 vCPUs (AMD EPYC).", "RPBE points that settle a minimum, and its search for lower states, in the DFT code, 2 runs (65 atoms): 166 to 221 s each on 16 vCPUs (AMD EPYC).", "RPBE points that settle a saddle, and its search for lower states, in the DFT code (65 atoms): 331 s on 16 vCPUs (AMD EPYC).", "RPBE single point of a clean slab, with the search for lower states, in the DFT code (64 atoms): 146 s on 16 vCPUs (AMD EPYC).", "RPBE states of a free atom in the DFT code (1 atoms): 39 s on 8 vCPUs (AMD EPYC).", "RPBE single points for the adatom's vibrations in the DFT code, 2 runs (65 atoms): 365 to 561 s each on 16 vCPUs (Intel Xeon).", "r²SCAN+rVV10 single point of a clean slab, with the search for lower states, in the DFT code (64 atoms): 299 s on 16 vCPUs (AMD EPYC).", "r²SCAN+rVV10 states of a free atom in the DFT code (1 atoms): 259 s on 8 vCPUs (AMD EPYC).", "r²SCAN+rVV10 points that settle a minimum, and its search for lower states, in the DFT code, 2 runs (65 atoms): 590 to 620 s each on 16 vCPUs (AMD EPYC).", "r²SCAN+rVV10 points that settle a saddle, and its search for lower states, in the DFT code (65 atoms): 1,207 s on 16 vCPUs (Intel Xeon)."]}